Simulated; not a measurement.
{"formula": "FeSc2SnO6", "space_group": "P1", "property": "surface energy and band edges", "of": {"face": "(1 -1 0)", "terminations": ["Fe, with O at 0.44 Å beneath it as cut", "O, with Sc at 0.44 Å, O at 0.85 Å and O at 1.33 Å beneath it as cut"]}, "method": {"name": "r²SCAN+U (U = 2.5 eV on Fe) on a slab", "program": "dft"}, "notes": ["The cut breaks 11.3 Fe–O (2.03 to 2.31 Å) and 11.3 Sc–O (2.05 to 2.23 Å) bonds per nm², for the two new faces together.", "The slab's two sides differ, so its energy and stress are their means, and any pair of numbers is in the order of the terminations.", "With a U, the d or f electrons at a face may have several states, and no other was sought.", "The slab is bare and stoichiometric. A learned potential (PET-OMat) chose its cut.", "The values leave out spin–orbit coupling.", "The remaining notes are on the crystal's structure and ground state.", "In our tests on oxides, the gap in r²SCAN with a U missed measured ones by 0.5 eV on average, and was about as often too wide as too narrow.", "r²SCAN+U can choose the wrong magnetic order, or give one to a crystal that really has none."], "caution": "Some of these results are doubtful; see the notes after them.", "values": {"mean_surface_energy_J_per_m2": null, "ionisation_energy_eV": null, "electron_affinity_eV": null}, "structure": {"cell": {"a": 5.304, "b": 5.328, "c": 5.647, "alpha": 117.23, "beta": 90.97, "gamma": 119.58}, "sites": [["Fe", "1a", 0, 0, 0], ["Sc", "1a", 0.2157, 0.4295, 0.6376], ["Sc", "1a", 0.7182, 0.4359, 0.1409], ["Sn", "1a", 0.5092, 0.0151, 0.5178], ["O", "1a", 0.1214, 0.5377, 0.3304], ["O", "1a", 0.322, 0.2213, 0.817], ["O", "1a", 0.4091, 0.2099, 0.3197], ["O", "1a", 0.6083, 0.9163, 0.8233], ["O", "1a", 0.8006, 0.9155, 0.331], ["O", "1a", 0.9067, 0.5001, 0.8161]], "relaxed_in": "r²SCAN+U (U = 2.5 eV on Fe)", "starting_structure": "a calculated one from the Alexandria database", "slab": {"atoms": 100, "thickness_A": 22.0, "surface_cell": {"a": 5.35, "b": 9.95, "gamma": 89.9}}}, "ground_state": {"method": "r²SCAN+U", "program": "dft", "energy_above_hull_meV_per_atom": 44, "magnetic_order": "antiferromagnetic"}, "notes_on_the_results": {"notes": ["Those differ slightly, which adds to the error of any difference between the runs, and can by itself fail a check.", "As cut, the slab has an electric field inside, from a polar cut or from charge that passes between its sides, and it wasn't relaxed. Another termination of this face needn't have one. Such a field tilts a slab's levels, and makes its energy depend on its thickness. So its figures are unreliable, and none is given as a value.", "The remaining notes are on the crystal's structure and ground state.", "The lowest calculated mixture of competing phases rests on the fitted energy of Fe, with which that metal's compounds are usually off by 0.1 eV for each of its atoms, and seldom by over 0.3. Alloys and other metal-rich compounds of Fe are left out in r²SCAN+U, and one of them might lower the mixture."], "on_the_method": {"known_error": "None applies, since it gives no value."}}, "run_times": {"this_property": ["The learned potential PET-OMat, first guess at the structure, which DFT may not use (20 atoms): 9 s on 4 vCPUs (AMD EPYC).", "The learned potential PET-OMat, screening and relaxations of candidate slabs, 6 runs: from 67 s (at most 96 atoms, 1 face) to 5.3 min (at most 96 atoms, 12 faces) on 16 vCPUs (AMD EPYC), summing to 13 min.", "r²SCAN+U single point, 18 runs (spin-polarised): from 10 s (20 atoms, 48 k-points) to 23 min (60 atoms, 121 k-points, cell with vacuum) on 16 vCPUs, summing to 2.2 h.", "r²SCAN+U single point, 4 runs (100 atoms, 66 k-points, spin-polarised, cell with vacuum): 15 to 32 min each on 32 vCPUs, summing to 89 min.", "r²SCAN+U single point, with its SCF unconverged (60 atoms, 16 k-points, spin-polarised, cell with vacuum): 7.4 min on 16 vCPUs (AMD EPYC).", "r²SCAN+U single point, 2 runs (60 atoms, spin-polarised, cell with vacuum): 50 min (16 k-points) and 94 min (121 k-points) on 32 vCPUs (Intel Xeon).", "r²SCAN+U relaxation in a fixed cell, with its SCF unconverged (40 atoms, 16 k-points, spin-polarised, cell with vacuum): 2.7 min on 16 vCPUs (AMD EPYC).", "r²SCAN+U relaxation in a fixed cell (40 atoms, 16 k-points, spin-polarised, cell with vacuum, 12 steps): 82 min on 32 vCPUs (Intel Xeon).", "r²SCAN+U relaxation in a fixed cell, 4 runs (spin-polarised): from 77 s (20 atoms, 48 k-points, 6 steps) to 25 min (60 atoms, 49 k-points, cell with vacuum, 8 steps) on 16 vCPUs (Intel Xeon), summing to 48 min.", "r²SCAN+U single point with band energies (20 atoms, 32 k-points, bands at 1 k-point, spin-polarised): 8 s on 16 vCPUs (AMD EPYC).", "HSE06 single point, 2 runs (20 atoms, 32 k-points, spin-polarised): 56 to 86 s each on 16 vCPUs.", "PBEsol+U single point, 2 runs (20 atoms, 12 k-points, spin-polarised): 14 to 21 s each on 4 vCPUs (AMD EPYC).", "PBEsol+U search for the lowest filling of the orbitals (20 atoms, 12 k-points, spin-polarised, light settings): 35 s on 4 vCPUs (AMD EPYC).", "Together these used 223 vCPU-hours.", "These runs were for 8 cuts of its faces together."]}}